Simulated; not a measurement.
{"material": "amorphous SiO₂/largely crystalline HfO₂ with an oxide layer of 75% Dy and 25% Gd", "family": "dipole layers between amorphous silica and largely crystalline hafnia", "design": {"dopant": "Gd", "codopant": "Dy", "share": 75}, "added_cations_1e14_per_cm2": {"Dy": 5.44, "Gd": 1.81}, "method": "Learned potentials made this structure. NEP89 quenched the two films, and PET-MAD relaxed them, and then, with every mass set to 25 u, melted the middle of the stack at 5000 K, held it at 3200 K for 4.5 ps, cooled it to 1400 K in 9 ps and then to 100 K, and relaxed it. r²SCAN in VASP at 420 eV (PAW, Γ point, dipole correction) then relaxed it for up to 12 steps, towards 0.12 eV/Å. Atoms tagged 0 stayed where the potentials put them, and those tagged 2 moved as one body. A threshold shift is the vacuum step of a blank, which is the same stack with a layer of HfO₂, less this stack's. The learned potential is poor for open 4f shells, so it melted Y in place of Dy, and only the DFT relaxation tells the two apart. There Dy is trivalent, with its 4f electrons held in the core, so their levels are left out of the gap. The learned potential is poor for open 4f shells, so it melted Y in place of Gd, and only the DFT relaxation tells the two apart. There Gd is trivalent, with its 4f electrons held in the core, so their levels are left out of the gap. Our DFT code has no PAW file of Eu, Gd or Yb with 4f in the core, so VASP calculated these cells. The undoped ones are our DFT code's.", "check_against_measurements": "This method missed its check: for six elements, differences between mean shifts were 0.32 V off, where 0.25 was allowed and predicting no change gives 0.44. That supports a large change's direction, and not its size. The other quantities are unchecked. Measured with Dy alone, in other stacks: about −0.25 V from a 1 nm cap, of which an unknown share reached the interface (Van Elshocht et al., Journal of Vacuum Science and Technology B 27, 209, 2009). Measured with Gd alone, in other stacks: about −0.35 V from a cap of unknown dose, though +0.11 V without the gate's silicon overlayer (Caraveo-Frescas et al., Applied Physics Letters, 2012).", "limits": "There is no silicon channel, gate metal or fixed charge, and the layer was put at the interface by hand. The potentials have no explicit long-range electrostatics. PET-MAD's energies favour large dipoles more than r²SCAN's do, so it probably exaggerates differences between layers. The slab's free faces can set its gap. The melt's height is fixed by an assumed volume for each oxide, which the added thickness mostly repeats.", "note": "This is one small glass. Its step scatters from glass to glass by 0.6 to 1.2 V, depending on the layer, so only the mean of many is a prediction. A state's shares are of its weight inside VASP's PAW spheres, and another division would give other shares.", "caution": "Some of these results are doubtful; see the notes after them.", "zero_of_the_shifts": "The blank only adds HfO₂ to HfO₂, which should shift nothing, yet its vacuum step lies 0.26 ± 0.05 V from that of the stack with no layer, for an unknown cause. So the zero of these shifts is unsure by about that much, and those from the blank were mostly more negative than the measured ones.", "threshold_shift_of_all_cells_V": {"mean": -0.451, "standard_error": 0.075, "cells": 128, "mean_from_the_stack_with_no_layer": -0.186}, "r2SCAN": {"vacuum_step_hafnia_less_silica_eV": -0.149, "slab_gap_eV": 4.024, "highest_filled_state_shares": {"Si": 0.0, "O": 0.94, "Hf": 0.06, "Dy": 0.0, "Gd": 0.0}, "lowest_empty_state_shares": {"Si": 0.09, "O": 0.32, "Hf": 0.35, "Dy": 0.18, "Gd": 0.07}, "threshold_shift_V": -1.629, "largest_force_left_eV_per_angstrom": 0.306, "dopants": {"Dy": {"effective_coordination_number": 5.69, "oxygen_bond_angstrom": 2.284, "share_of_its_oxygens_on_Si": 0.44, "share_of_its_oxygens_on_Hf": 0.6}, "Gd": {"effective_coordination_number": 6.41, "oxygen_bond_angstrom": 2.35, "share_of_its_oxygens_on_Si": 0.43, "share_of_its_oxygens_on_Hf": 0.71}}, "Si_O_Si_bridges": 42, "oxygens_on_one_Si": 12, "O_O_bonds": 0}, "structure_from_the_learned_potentials": {"cell_angstrom": [10.5, 10.5, 29.0], "elements": "Si O O Si O O O O O O O O O O Si O O O O Si O Si O Si O O O Si O O Si O Si Si O O O O O Si O O Si Si Si Si Si O O O O O O Si Si O O O Si Si Si Si O O O O O O Si Si O O O O O Hf O O Hf Hf O O O Hf Hf O Hf O Hf O O Hf O O O O O O O O O O Hf Hf O Hf O Hf Hf Hf O O Hf O O O O O O O O Hf O O O O O O Hf O O Hf O Hf Hf O Hf O Hf Hf Hf O O O Dy Dy O Dy Dy O O O O O Gd O Gd O Dy O O O O Dy", "tags": "01100000110010110111111101010010011001101110101111100110110000110000011012222112121222122211122222122121112111112111221112112121122211112221212211111111111111111111", "positions_angstrom": [[5.218, 5.362, 7.889], [0.602, 4.6, 14.795], [8.424, 3.691, 9.213], [4.324, 3.213, 6.0], [1.137, 1.319, 5.816], [6.629, 0.207, 6.019], [0.399, 10.289, 7.97], [4.559, 6.758, 7.33], [2.944, 3.912, 9.971], [0.813, 8.233, 12.8], [2.836, 3.386, 5.359], [2.194, 7.564, 6.546], [0.737, 8.644, 10.114], [7.838, 1.337, 8.136], [1.611, 3.271, 9.287], [9.141, 6.168, 9.861], [4.456, 1.588, 6.129], [8.791, 8.8, 9.348], [7.515, 9.885, 12.658], [10.399, 1.533, 11.221], [5.488, 5.352, 9.428], [4.419, 9.86, 9.424], [3.403, 0.045, 10.535], [6.213, 3.114, 11.791], [0.028, 6.51, 5.398], [2.447, 0.839, 13.015], [10.154, 7.907, 7.551], [0.043, 8.882, 11.586], [5.563, 3.87, 5.124], [4.366, 4.037, 7.423], [5.456, 5.378, 16.804], [4.326, 9.26, 6.178], [7.028, 4.199, 5.826], [9.492, 4.86, 8.986], [9.142, 8.005, 11.685], [3.38, 8.829, 8.542], [7.637, 2.713, 6.034], [5.632, 9.377, 10.468], [2.197, 4.448, 12.438], [1.472, 2.885, 6.095], [4.57, 3.218, 11.927], [5.037, 0.181, 12.635], [6.046, 9.489, 12.102], [0.607, 7.782, 6.228], [3.483, 4.358, 11.465], [0.201, 0.11, 6.349], [8.394, 7.527, 10.306], [6.869, 7.118, 10.669], [10.249, 2.388, 12.574], [6.98, 2.495, 13.025], [1.439, 1.826, 17.737], [1.792, 2.91, 7.686], [9.182, 0.542, 6.038], [5.874, 5.837, 10.903], [7.907, 2.186, 9.507], [9.522, 5.233, 7.448], [6.54, 2.327, 10.371], [1.084, 2.003, 10.202], [10.381, 8.952, 8.784], [7.81, 1.194, 6.534], [5.103, 0.162, 6.571], [3.623, 8.076, 7.117], [0.469, 4.416, 9.463], [9.005, 1.444, 10.422], [5.194, 0.178, 8.178], [0.514, 9.245, 5.514], [6.644, 5.122, 7.121], [0.252, 3.848, 5.622], [9.777, 5.136, 5.86], [3.48, 10.4, 12.191], [4.347, 5.808, 11.568], [8.309, 4.967, 5.138], [0.244, 4.466, 20.184], [5.471, 8.499, 22.051], [5.472, 5.78, 21.866], [1.974, 7.034, 23.448], [1.973, 5.781, 21.866], [2.333, 6.79, 14.428], [2.073, 5.454, 15.974], [5.469, 1.779, 23.44], [6.609, 2.038, 18.812], [3.719, 0.486, 23.804], [8.279, 7.258, 16.298], [7.22, 9.617, 22.337], [0.221, 4.372, 22.354], [1.968, 3.254, 22.058], [5.433, 3.652, 19.577], [7.218, 2.926, 23.874], [8.968, 1.779, 23.442], [8.971, 3.257, 22.061], [6.834, 0.631, 15.365], [3.129, 2.701, 17.441], [8.706, 2.585, 15.581], [7.22, 8.181, 23.87], [1.964, 0.53, 21.853], [8.975, 5.785, 21.873], [8.968, 0.532, 21.854], [1.973, 8.501, 22.05], [5.543, 9.827, 17.888], [0.218, 2.926, 23.876], [5.469, 0.528, 21.852], [2.791, 3.532, 15.617], [3.721, 4.369, 22.347], [1.988, 5.391, 19.731], [7.259, 4.25, 20.187], [5.375, 0.429, 19.609], [3.722, 8.182, 23.869], [1.967, 9.171, 19.265], [9.021, 10.266, 19.489], [10.103, 1.765, 16.96], [5.9, 8.318, 15.509], [3.744, 9.77, 20.056], [5.472, 7.033, 23.449], [3.233, 8.898, 12.777], [8.918, 8.37, 18.619], [2.053, 7.259, 19.32], [7.218, 0.484, 23.809], [3.724, 5.738, 23.821], [9.287, 3.777, 17.693], [0.397, 6.49, 16.643], [10.485, 10.482, 11.83], [3.722, 9.617, 22.333], [3.744, 4.572, 20.228], [4.98, 3.963, 17.591], [7.222, 5.738, 23.827], [9.209, 0.05, 17.422], [8.972, 8.504, 22.059], [0.29, 9.65, 20.194], [9.072, 3.538, 19.607], [5.471, 3.253, 22.055], [0.229, 5.738, 23.83], [1.968, 1.779, 23.441], [9.061, 6.172, 13.846], [5.188, 10.235, 15.969], [4.179, 7.759, 14.284], [4.507, 1.542, 16.499], [0.223, 9.619, 22.335], [0.216, 0.484, 23.81], [8.974, 7.036, 23.455], [10.023, 8.323, 16.889], [7.22, 4.371, 22.352], [4.132, 2.067, 19.329], [3.719, 2.927, 23.87], [0.226, 8.182, 23.869], [8.435, 1.218, 13.822], [6.9, 8.035, 17.821], [9.81, 9.075, 15.0], [0.604, 6.05, 13.109], [1.592, 2.718, 13.907], [1.306, 9.221, 17.413], [0.515, 1.185, 15.174], [4.259, 6.032, 15.89], [3.475, 9.334, 15.309], [7.124, 9.885, 20.109], [6.676, 2.527, 16.545], [5.76, 8.06, 12.917], [1.424, 9.732, 14.431], [9.573, 1.702, 19.305], [9.05, 5.13, 15.784], [6.717, 4.686, 11.643], [2.304, 4.649, 17.896], [6.721, 4.758, 15.979], [5.857, 6.246, 18.097], [7.946, 8.002, 14.156]]}, "structure_after_r2SCAN": {"cell_angstrom": [10.5, 10.5, 29.0], "elements": "Si O O Si O O O O O O O O O O Si O O O O Si O Si O Si O O O Si O O Si O Si Si O O O O O Si O O Si Si Si Si Si O O O O O O Si Si O O O Si Si Si Si O O O O O O Si Si O O O O O Hf O O Hf Hf O O O Hf Hf O Hf O Hf O O Hf O O O O O O O O O O Hf Hf O Hf O Hf Hf Hf O O Hf O O O O O O O O Hf O O O O O O Hf O O Hf O Hf Hf O Hf O Hf Hf Hf O O O Dy Dy O Dy Dy O O O O O Gd O Gd O Dy O O O O Dy", "tags": "01100000110010110111111101010010011001101110101111100110110000110000011012222112121222122211122222122121112111112111221112112121122211112221212211111111111111111111", "positions_angstrom": [[5.218, 5.362, 7.889], [0.67, 4.644, 14.538], [8.449, 3.691, 9.228], [4.324, 3.213, 6.0], [1.137, 1.319, 5.816], [6.629, 0.207, 6.019], [0.399, 10.289, 7.97], [4.559, 6.758, 7.33], [3.062, 3.957, 9.873], [0.911, 8.292, 12.769], [2.836, 3.386, 5.359], [2.194, 7.564, 6.546], [0.773, 8.662, 10.089], [7.838, 1.337, 8.136], [1.699, 3.289, 9.276], [9.239, 6.17, 9.857], [4.456, 1.588, 6.129], [8.799, 8.798, 9.326], [7.638, 9.95, 12.419], [10.502, 1.551, 11.127], [5.54, 5.317, 9.419], [4.429, 9.857, 9.391], [3.461, 0.125, 10.459], [6.302, 3.078, 11.89], [0.028, 6.51, 5.398], [2.56, 0.855, 12.946], [10.154, 7.907, 7.551], [0.119, 8.932, 11.576], [5.563, 3.87, 5.124], [4.366, 4.037, 7.423], [5.603, 5.44, 16.325], [4.326, 9.26, 6.178], [7.028, 4.199, 5.826], [9.536, 4.845, 8.989], [9.238, 8.025, 11.645], [3.38, 8.829, 8.542], [7.637, 2.713, 6.034], [5.658, 9.342, 10.371], [2.24, 4.454, 12.259], [1.472, 2.885, 6.095], [4.646, 3.219, 11.893], [5.135, 0.22, 12.523], [6.148, 9.545, 11.966], [0.607, 7.782, 6.228], [3.583, 4.365, 11.387], [0.201, 0.11, 6.349], [8.466, 7.521, 10.296], [6.957, 7.074, 10.638], [10.238, 2.466, 12.41], [6.944, 2.521, 13.245], [1.663, 1.722, 17.363], [1.792, 2.91, 7.686], [9.182, 0.542, 6.038], [5.974, 5.797, 10.886], [7.988, 2.16, 9.513], [9.522, 5.233, 7.448], [6.727, 2.234, 10.53], [1.259, 2.01, 10.201], [10.381, 8.952, 8.784], [7.81, 1.194, 6.534], [5.103, 0.162, 6.571], [3.623, 8.076, 7.117], [0.515, 4.395, 9.462], [9.204, 1.385, 10.212], [5.194, 0.178, 8.178], [0.514, 9.245, 5.514], [6.644, 5.122, 7.121], [0.252, 3.848, 5.622], [9.777, 5.136, 5.86], [3.573, 10.424, 12.099], [4.452, 5.806, 11.56], [8.309, 4.967, 5.138], [0.574, 4.782, 19.691], [5.793, 8.852, 21.495], [5.794, 6.133, 21.311], [2.296, 7.388, 22.892], [2.295, 6.134, 21.311], [2.456, 6.742, 14.103], [2.151, 5.476, 15.668], [5.791, 2.132, 22.884], [6.774, 2.279, 18.238], [4.041, 0.839, 23.249], [8.4, 7.294, 16.144], [7.542, 9.97, 21.781], [0.543, 4.725, 21.798], [2.29, 3.607, 21.502], [5.751, 3.995, 18.921], [7.539, 3.279, 23.318], [9.29, 2.132, 22.887], [9.292, 3.61, 21.506], [7.027, 0.459, 15.065], [3.3, 2.725, 17.11], [8.768, 2.631, 15.392], [7.542, 8.534, 23.314], [2.286, 0.884, 21.297], [9.297, 6.138, 21.317], [9.289, 0.885, 21.298], [2.295, 8.854, 21.494], [5.834, 9.823, 17.623], [0.54, 3.279, 23.32], [5.791, 0.881, 21.297], [2.902, 3.555, 15.278], [4.043, 4.722, 21.791], [2.326, 5.709, 19.237], [7.588, 4.507, 19.626], [5.661, 0.756, 19.107], [4.044, 8.536, 23.313], [2.258, 9.476, 18.631], [9.281, 10.457, 19.094], [10.246, 1.926, 16.715], [6.02, 8.183, 15.37], [3.963, 10.136, 19.499], [5.794, 7.386, 22.893], [3.355, 8.889, 12.567], [9.095, 8.479, 18.362], [2.468, 7.566, 18.714], [7.539, 0.838, 23.254], [4.046, 6.091, 23.266], [9.842, 3.984, 17.298], [0.552, 6.632, 16.315], [10.561, 10.532, 11.808], [4.044, 9.97, 21.777], [4.088, 4.918, 19.689], [5.112, 3.97, 16.923], [7.544, 6.091, 23.271], [9.468, 0.12, 17.095], [9.294, 8.857, 21.503], [0.632, 9.9, 19.633], [9.417, 3.807, 19.178], [5.793, 3.606, 21.499], [0.551, 6.091, 23.274], [2.289, 2.132, 22.885], [9.172, 6.261, 13.631], [5.406, 10.121, 15.741], [4.269, 7.722, 14.049], [4.574, 1.416, 16.159], [0.544, 9.972, 21.779], [0.538, 0.837, 23.254], [9.296, 7.389, 22.899], [10.082, 8.425, 16.596], [7.542, 4.724, 21.796], [4.365, 2.395, 18.889], [4.04, 3.28, 23.314], [0.548, 8.535, 23.313], [8.752, 1.049, 13.753], [7.06, 7.98, 17.749], [9.743, 9.223, 14.738], [0.677, 6.095, 12.865], [1.646, 2.755, 13.686], [1.456, 9.334, 16.792], [0.476, 1.258, 14.864], [4.325, 6.12, 15.591], [3.667, 9.27, 15.106], [7.388, 10.181, 19.663], [6.574, 2.618, 15.617], [5.894, 8.12, 12.786], [1.551, 9.781, 14.425], [9.729, 1.925, 18.834], [9.168, 5.191, 15.513], [6.804, 4.641, 11.641], [2.498, 4.691, 17.534], [6.838, 4.973, 15.386], [6.077, 6.021, 17.784], [7.985, 8.03, 14.008]]}, "notes_on_the_results": {"known_limit": "Where our DFT code holds a lanthanide's 4f shell in the core, it uses pslibrary's PAW files with an added f projector. That projector was set by agreement with VASP, so a repeat in VASP isn't wholly independent. "}, "run_times": ["melt and quench of 2 cells with the learned potential PET-MAD, 64 runs (164 atoms): 3,601 to 6,739 s each on 4 vCPUs (AMD EPYC).", "r²SCAN relaxation in VASP, 128 runs (164 atoms): 1,107 to 6,938 s each on 16 vCPUs (AMD EPYC, Intel Xeon).", "HSE06 single point in VASP, 4 runs (164 atoms): 1,391 to 2,169 s each on 16 vCPUs (AMD EPYC, Intel Xeon)."]}